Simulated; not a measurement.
{"formula": "TlPu2Br6", "space_group": "P-31m", "property": "electric field gradients and quadrupole couplings", "method": {"name": "r²SCAN+U (U = 1 eV on Pu)", "program": "dft", "known_error": "In our tests on 74 crystals, none a known magnet or with a U, 83 quadrupole couplings lay typically 10% from the measured ones, but small ones can be far off, and in four salts with nearly degenerate d orbitals Fe's Mössbauer splittings were mostly 1.6 to 3 times too large."}, "notes": ["The gradients are for atoms at rest. Vzz is the tensor's principal value of largest size. A coupling is the size of eQVzz/h, for the isotope's tabulated quadrupole moment Q (Stone, IAEA, INDC(NDS)-0833, 2021).", "Spin–orbit coupling is left out, which can move the gradients at and beside Tl and Pu. In our tests it moved some heavy elements' by next to nothing, and Bi's in Bi₂Se₃ by over half.", "We haven't compared a gradient at Tl with measurement, so the known error doesn't cover it.", "The remaining notes are on the crystal's structure and ground state.", "r²SCAN+U can choose the wrong magnetic order, or give one to a crystal that really has none."], "caution": "The crystal's structure or ground state is in some doubt; see the notes after the results.", "structure": {"cell": {"a": 7.647, "c": 7.027}, "sites": [["Tl", "1a", 0, 0, 0], ["Pu", "2d", "1/3", "2/3", 0.5], ["Br", "6k", 0.366, 0, 0.2608]], "relaxed_in": "r²SCAN+U (U = 1 eV on Pu)", "starting_structure": "a calculated one from the Alexandria database"}, "values": {"sites": {"Tl": {"Vzz_1e21_V_per_m2": -1.28, "asymmetry": 0.14}, "Pu": {"Vzz_1e21_V_per_m2": null}, "Br": {"Vzz_1e21_V_per_m2": -8.47, "asymmetry": 0.32, "isotope": "79Br", "quadrupole_coupling_size_MHz": 63.2, "highest_NQR_line_MHz": 32.1}}}, "ground_state": {"method": "r²SCAN+U", "program": "dft", "energy_above_hull_meV_per_atom": 11, "magnetic_order": "ferromagnetic", "kind_of_order_is_decided_in_this_method": false}, "notes_on_the_results": {"notes": ["In 10²¹ V/m², Vzz comes out as +13.3 (asymmetry 0.43) at Pu. That isn't given as a value, since the f shell may be partly filled, and this calculation can't be relied on for which of its orbitals are filled.", "By Löwdin's projections, Br's p orbital along the axis of Vzz holds 1.84 electrons, and the two across it 1.75 each on average. These counts move charge from anions to cations, so they compare only between sites with like neighbours, and to about 0.03 electron. In our tests an imbalance of under 0.2 electron followed the gradient poorly.", "The gradients are those of the magnetic state, whose order, uneven filling of the orbitals or slight distortion can give a site a gradient or an asymmetry that the structure's symmetry forbids. Where it makes a site's atoms differ, the largest is given. Vzz runs from −8.47 to −7.90 at Br. An NQR line leaves out the hyperfine field of that order, which would split it.", "The remaining notes are on the crystal's structure and ground state.", "The ground state's moments on plutonium are the spins alone, without the orbital moments that spin–orbit coupling brings. The real moments on plutonium, and their order, may be quite different, or they may vanish.", "The magnetic order is undecided, since the lowest states are too close to rank with confidence.", "An order of the f orbitals strains the crystal by up to 1.6% and shifts atoms by up to 0.05 Å, which is averaged out in the structure that is given.", "The electrons with a U may settle in several states, and this is the lowest that a search found in this cell. An order of f orbitals can distort a crystal far more here than it really does."]}, "run_times": {"this_property": ["r²SCAN+U single point with electric field gradients (9 atoms, 120 k-points, spin-polarised): 65 s on 16 vCPUs (Intel Xeon).", "r²SCAN+U single point (9 atoms, 120 k-points, spin-polarised): 96 s on 16 vCPUs (Intel Xeon).", "Together these used 43 vCPU-minutes."]}}